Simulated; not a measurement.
{"material": "MoP on c-BN(001)", "family": "contacts to nitride semiconductors", "design": {"semiconductor": "c-BN", "face": "(001)", "contact": "MoP"}, "name": "MoP on c-BN(001)", "semiconductor": "c-BN", "semiconductor_face": "(001)", "contact": "MoP", "contact_structure": "relaxed from COD 1539074", "contact_space_group": "P-6m2", "spin": "none, so any magnetic order is left out", "terminating_element": null, "segregated_element": null, "method": "Periodic cells of alternating semiconductor and contact, each with two interfaces and its own orientation of the contact, which takes the strain. The learned potential PET-MAD chose each cell's endings and arrangement. Our DFT code then relaxed all but the semiconductor's middle in r²SCAN (PAW, 480 eV). A barrier joins r²SCAN's Fermi level to the bulk's HSE06 band edges through the electrostatic potential in that middle, with spin–orbit coupling in the valence edge. It and the interface energy are means of the cell's two interfaces. The interface energy is against the bulk semiconductor and the strained contact, whose strain energy is the learned potential's, at the chemical potentials given, which are in the middle of any range that is left free, and against the pure element for any added atoms. That with no reservoir has each cell at the potentials that favour it least, of those that the two crystals allow. A relaxation has settled once its forces are under 0.12 eV/Å and the next step promises under 0.03 eV, or once they are under 0.35 eV/Å and two steps have gained under 0.03 eV.", "check_against_measurements": {"summary": "This method failed its comparison with measurements on such contacts. Against published electron barriers of 13 contacts on GaN and AlN, it was 1.16 eV off (root mean square), though studies of n-type and p-type layers differ by more than that among themselves. Within one study, the difference between two contacts was 1.00 eV off, which is worse than the 0.42 eV of predicting none. AlGaN₂, BN, most compounds and interface energies are unchecked. That comparison came before the search was made to favour stoichiometric faces, and a rerun of most of its cases was still worse than predicting none. The calculated gaps of GaN and AlN are 3.15 and 5.61 eV, against a measured 3.43 (Liu et al., MRS Proceedings) and 6.02 (Physical Review B 82, 075208, 2010). So these values are this method's, and aren't known to be a real contact's.", "properties": {}}, "notes": ["every interface is clean and at 0 K; the search lets the outer 3 to 4 Å of each crystal mix, which for a reactive metal can take up most or all of the contact, as that may be only 11 Å thick", "the search is short and can miss the lowest arrangement, and the barriers have no image lowering or band bending", "the k-mesh is shifted to leave out the zone's centre, so states at a band's very edge aren't sampled; a negative barrier means that the Fermi level lies in the band, and its size is rough", "VASP supplied the band edges' small steps from the k-mesh to the true extrema, and the spin–orbit shift", "in choosing the cells, any more or less N than a stoichiometric face has was priced at whichever end of the semiconductor's range of chemical potentials favours it least"], "electron_barrier_eV": 2.9, "hole_barrier_eV": 2.88, "hse06_band_gap_eV": 5.78, "interface_energy_J_per_m2": 5.08, "interface_energy_with_no_reservoir_J_per_m2": 5.46, "values_are": "means over the cells", "cells_without_a_result": 0, "barrier_standard_error_eV": 0.36, "barrier_standard_error_is": "from the difference between a cell's two interfaces", "chemical_potentials_against_the_elements_eV": {"B": -1.32, "N": -1.32, "Mo": -0.71, "P": -0.71}, "cells": [{"contact_face": "(10-10)", "contact_strains_percent": [1.6, -0.1], "area_angstrom2": 52.2, "formula": "B72Mo20N72P25", "electron_barrier_eV": 2.95, "hole_barrier_eV": 2.84, "interface_energy_J_per_m2": 5.28, "rough_electron_barriers_at_the_semiconductors_upper_and_lower_faces_from_the_field_in_its_middle_eV": [3.34, 2.55], "k_mesh": [4, 4, 1], "largest_force_eV_per_angstrom": 0.236, "relaxation_settled": true, "thickest_mixed_layer_angstrom": 0.0, "contact_atoms": 45, "contact_atoms_over_3.6_angstrom_from_the_semiconductors": 28, "structure_from_the_learned_potential": {"lattice_angstrom": [[5.11, 5.11, 0.0], [-5.11, 5.11, 0.0], [-1.094, -3.704, 29.987]], "species": ["P", "P", "P", "P", "P", "Mo", "Mo", "Mo", "Mo", "Mo", "P", "P", "P", "P", "P", "N", "N", "N", "N", "B", "B", "B", "B", "B", "B", "B", "B", "N", "N", "N", "N", "N", "N", "N", "N", "B", "B", "B", "B", "B", "B", "B", "B", "N", "N", "N", "N", "N", "N", "N", "N", "B", "B", "B", "B", "B", "B", "B", "B", "N", "N", "N", "N", "N", "N", "N", "N", "B", "B", "B", "B", "B", "B", "B", "B", "N", "N", "N", "N", "N", "N", "N", "N", "B", "B", "B", "B", "B", "B", "B", "B", "N", "N", "N", "N", "N", "N", "N", "N", "B", "B", "B", "B", "B", "B", "B", "B", "N", "N", "N", "N", "N", "N", "N", "N", "B", "B", "B", "B", "B", "B", "B", "B", "N", "N", "N", "N", "N", "N", "N", "N", "B", "B", "B", "B", "B", "B", "B", "B", "N", "N", "N", "N", "N", "N", "N", "N", "B", "B", "B", "B", "B", "B", "B", "B", "N", "N", "N", "N", "P", "P", "P", "P", "P", "Mo", "Mo", "Mo", "Mo", "Mo", "P", "P", "P", "P", "P", "Mo", "Mo", "Mo", "Mo", "Mo", "P", "P", "P", "P", "P", "Mo", "Mo", "Mo", "Mo", "Mo"], "cartesian_positions_angstrom": [[-0.186, 2.416, -12.429], [-2.233, 6.524, -12.411], [0.861, 5.539, -12.394], [3.921, 4.462, -12.359], [-3.29, 3.375, -12.327], [0.369, 4.002, -10.712], [-2.837, 4.976, -10.662], [-1.72, 8.024, -10.637], [-0.589, 0.873, -10.644], [1.326, 6.971, -10.452], [-1.597, 2.891, -9.744], [1.374, 2.062, -9.706], [-0.836, 5.91, -9.626], [2.488, 4.976, -9.402], [-3.979, 4.579, -8.514], [1.194, 7.903, -8.11], [-1.338, 2.567, -8.113], [1.24, 2.463, -8.079], [-1.137, 5.332, -8.061], [-0.069, 2.534, -7.304], [2.99, 5.082, -7.282], [-2.467, 5.112, -7.264], [-2.54, 2.573, -7.246], [4.77, 5.069, -7.181], [2.275, 2.532, -7.074], [0.26, 7.701, -7.031], [-0.205, 5.156, -7.023], [2.561, 6.388, -6.37], [2.587, 3.802, -6.38], [0.013, 3.86, -6.336], [-2.545, 6.392, -6.328], [-0.046, 1.274, -6.322], [-2.53, 3.845, -6.298], [0.052, 6.414, -6.296], [-0.05, 8.913, -6.263], [1.272, 3.852, -5.414], [1.226, 1.268, -5.415], [3.819, 6.4, -5.412], [1.344, 6.371, -5.396], [-3.806, 3.851, -5.377], [-1.287, 3.83, -5.381], [-1.296, 8.911, -5.371], [-1.3, 6.406, -5.362], [1.271, 2.559, -4.528], [1.288, 5.109, -4.512], [-3.842, 5.12, -4.51], [1.304, 7.662, -4.51], [-1.28, 5.116, -4.51], [3.82, 5.105, -4.513], [-1.276, 2.56, -4.505], [-1.287, 7.657, -4.489], [5.102, 5.111, -3.603], [0.0, 2.558, -3.607], [-2.546, 2.556, -3.595], [-2.559, 5.115, -3.597], [2.544, 2.553, -3.597], [2.561, 5.108, -3.599], [-0.002, 5.111, -3.601], [0.01, 7.662, -3.599], [0.0, 1.278, -2.71], [0.0, 3.832, -2.71], [-2.555, 3.832, -2.71], [-2.555, 6.387, -2.71], [2.555, 3.832, -2.71], [2.555, 6.387, -2.71], [0.0, 6.387, -2.71], [0.0, 8.942, -2.71], [-3.832, 3.832, -1.807], [1.278, 1.278, -1.807], [3.832, 6.387, -1.807], [-1.278, 3.832, -1.807], [-1.278, 6.387, -1.807], [3.832, 3.832, -1.807], [1.278, 3.832, -1.807], [1.278, 6.387, -1.807], [-3.832, 5.11, -0.903], [1.278, 2.555, -0.903], [-1.278, 2.555, -0.903], [-1.278, 5.11, -0.903], [-1.278, 7.665, -0.903], [3.832, 5.11, -0.903], [1.278, 5.11, -0.903], [1.278, 7.665, -0.903], [-2.555, 2.555, 0.0], [-2.555, 5.11, 0.0], [5.11, 5.11, 0.0], [0.0, 2.555, 0.0], [0.0, 5.11, 0.0], [0.0, 7.665, 0.0], [2.555, 2.555, 0.0], [2.555, 5.11, 0.0], [-2.555, 3.832, 0.903], [-2.555, 6.387, 0.903], [0.0, 1.278, 0.903], [0.0, 3.832, 0.903], [0.0, 6.387, 0.903], [0.0, 8.942, 0.903], [2.555, 3.832, 0.903], [2.555, 6.387, 0.903], [3.832, 6.387, 1.807], [-1.278, 3.832, 1.807], [-3.832, 3.832, 1.807], [1.278, 1.278, 1.807], [1.278, 3.832, 1.807], [1.278, 6.387, 1.807], [-1.278, 6.387, 1.807], [3.832, 3.832, 1.807], [-1.278, 2.555, 2.71], [-1.278, 5.11, 2.71], [-3.832, 5.11, 2.71], [1.278, 2.555, 2.71], [1.278, 5.11, 2.71], [1.278, 7.665, 2.71], [-1.278, 7.665, 2.71], [3.832, 5.11, 2.71], [5.123, 5.102, 3.605], [-0.001, 2.571, 3.607], [2.567, 7.665, 3.61], [-2.554, 5.106, 3.611], [2.544, 2.575, 3.61], [2.554, 5.111, 3.6], [-0.01, 5.108, 3.609], [0.002, 7.677, 3.604], [2.568, 6.38, 4.499], [-2.566, 6.394, 4.503], [0.016, 1.282, 4.499], [-0.018, 6.397, 4.492], [0.026, 8.94, 4.516], [2.529, 3.853, 4.52], [-0.025, 3.838, 4.533], [-2.535, 3.831, 4.533], [3.862, 6.342, 5.367], [-1.303, 6.44, 5.373], [1.274, 6.387, 5.369], [-3.831, 6.39, 5.38], [-1.275, 8.944, 5.386], [-3.786, 3.794, 5.438], [1.226, 3.868, 5.438], [-1.278, 3.836, 5.463], [3.868, 5.097, 6.27], [-1.315, 7.686, 6.274], [1.217, 5.166, 6.305], [1.342, 7.606, 6.306], [1.254, 2.585, 6.349], [-3.808, 5.079, 6.349], [-1.264, 2.511, 6.377], [-1.296, 5.16, 6.38], [-0.0, 2.24, 7.072], [-2.558, 5.437, 7.074], [2.548, 5.265, 7.105], [0.008, 7.509, 7.1], [2.585, 7.136, 7.233], [-0.026, 5.641, 7.229], [-0.026, 10.111, 7.286], [2.58, 2.66, 7.288], [0.041, 8.757, 8.018], [2.511, 4.014, 8.02], [-2.534, 6.42, 8.143], [-0.019, 1.246, 8.131], [-2.394, 2.461, 9.189], [-0.159, 5.198, 9.185], [-3.836, 6.388, 9.266], [0.698, 8.408, 9.457], [1.857, 4.364, 9.46], [-1.277, 3.833, 11.058], [-0.189, 6.863, 11.133], [2.746, 5.908, 11.135], [-4.279, 4.888, 11.202], [1.728, 2.774, 11.202], [-1.276, 8.938, 11.966], [-0.32, 1.801, 11.989], [-2.235, 5.857, 11.992], [1.803, 7.928, 12.06], [0.751, 4.84, 12.061], [1.28, 6.384, 13.884], [-2.799, 4.343, 13.886], [4.34, 5.364, 13.86], [-1.779, 7.404, 13.863], [0.251, 3.313, 13.882], [-0.764, 5.363, 14.813], [0.252, 8.433, 14.806], [2.302, 4.338, 14.802], [-3.829, 6.384, 14.786], [-1.789, 2.285, 14.807], [2.801, 5.869, 16.66], [-1.285, 3.826, 16.67], [-4.335, 4.871, 16.649], [-0.243, 6.884, 16.674], [1.796, 2.799, 16.665]]}, "structure_relaxed_in_r2scan": {"lattice_angstrom": [[5.11, 5.11, 0.0], [-5.11, 5.11, 0.0], [-1.074, -3.739, 29.889]], "species": ["P", "P", "P", "P", "P", "Mo", "Mo", "Mo", "Mo", "Mo", "P", "P", "P", "P", "P", "N", "N", "N", "N", "B", "B", "B", "B", "B", "B", "B", "B", "N", "N", "N", "N", "N", "N", "N", "N", "B", "B", "B", "B", "B", "B", "B", "B", "N", "N", "N", "N", "N", "N", "N", "N", "B", "B", "B", "B", "B", "B", "B", "B", "N", "N", "N", "N", "N", "N", "N", "N", "B", "B", "B", "B", "B", "B", "B", "B", "N", "N", "N", "N", "N", "N", "N", "N", "B", "B", "B", "B", "B", "B", "B", "B", "N", "N", "N", "N", "N", "N", "N", "N", "B", "B", "B", "B", "B", "B", "B", "B", "N", "N", "N", "N", "N", "N", "N", "N", "B", "B", "B", "B", "B", "B", "B", "B", "N", "N", "N", "N", "N", "N", "N", "N", "B", "B", "B", "B", "B", "B", "B", "B", "N", "N", "N", "N", "N", "N", "N", "N", "B", "B", "B", "B", "B", "B", "B", "B", "N", "N", "N", "N", "P", "P", "P", "P", "P", "Mo", "Mo", "Mo", "Mo", "Mo", "P", "P", "P", "P", "P", "Mo", "Mo", "Mo", "Mo", "Mo", "P", "P", "P", "P", "P", "Mo", "Mo", "Mo", "Mo", "Mo"], "cartesian_positions_angstrom": [[-0.214, 2.47, -12.333], [-2.247, 6.598, -12.312], [0.816, 5.54, -12.305], [3.906, 4.513, -12.281], [-3.31, 3.408, -12.245], [0.339, 4.069, -10.537], [-2.851, 5.024, -10.584], [-1.715, 8.1, -10.47], [-0.626, 0.892, -10.536], [1.27, 7.016, -10.294], [-1.649, 2.895, -9.711], [1.364, 2.063, -9.68], [-0.886, 6.053, -9.512], [2.457, 5.034, -9.266], [-3.969, 4.589, -8.495], [1.205, 7.911, -8.108], [-1.346, 2.546, -8.101], [1.234, 2.486, -8.068], [-1.131, 5.202, -8.055], [-0.062, 2.53, -7.31], [2.956, 5.088, -7.267], [-2.475, 5.086, -7.25], [-2.559, 2.563, -7.242], [4.76, 5.082, -7.166], [2.421, 2.55, -7.189], [0.123, 7.701, -7.134], [-0.185, 5.132, -7.029], [2.556, 6.382, -6.351], [2.579, 3.814, -6.362], [0.007, 3.846, -6.319], [-2.541, 6.387, -6.347], [-0.036, 1.276, -6.32], [-2.534, 3.84, -6.295], [0.048, 6.415, -6.321], [-0.045, 8.917, -6.275], [1.282, 3.843, -5.441], [1.249, 1.274, -5.442], [3.821, 6.4, -5.418], [1.324, 6.38, -5.418], [-3.822, 3.845, -5.406], [-1.29, 3.822, -5.39], [-1.294, 8.915, -5.395], [-1.299, 6.398, -5.397], [1.282, 2.563, -4.532], [1.285, 5.108, -4.526], [-3.84, 5.114, -4.521], [1.291, 7.666, -4.515], [-1.28, 5.114, -4.515], [3.815, 5.104, -4.511], [-1.275, 2.557, -4.501], [-1.283, 7.652, -4.502], [5.1, 5.111, -3.615], [0.004, 2.555, -3.615], [-2.553, 2.556, -3.605], [-2.562, 5.115, -3.61], [2.549, 2.551, -3.608], [2.553, 5.109, -3.61], [0.003, 5.112, -3.614], [0.007, 7.662, -3.608], [0.0, 1.278, -2.71], [0.0, 3.832, -2.71], [-2.555, 3.832, -2.71], [-2.555, 6.387, -2.71], [2.555, 3.832, -2.71], [2.555, 6.387, -2.71], [0.0, 6.387, -2.71], [0.0, 8.942, -2.71], [-3.832, 3.832, -1.807], [1.278, 1.278, -1.807], [3.832, 6.387, -1.807], [-1.278, 3.832, -1.807], [-1.278, 6.387, -1.807], [3.832, 3.832, -1.807], [1.278, 3.832, -1.807], [1.278, 6.387, -1.807], [-3.832, 5.11, -0.903], [1.278, 2.555, -0.903], [-1.278, 2.555, -0.903], [-1.278, 5.11, -0.903], [-1.278, 7.665, -0.903], [3.832, 5.11, -0.903], [1.278, 5.11, -0.903], [1.278, 7.665, -0.903], [-2.555, 2.555, 0.0], [-2.555, 5.11, 0.0], [5.11, 5.11, 0.0], [0.0, 2.555, 0.0], [0.0, 5.11, 0.0], [0.0, 7.665, 0.0], [2.555, 2.555, 0.0], [2.555, 5.11, 0.0], [-2.555, 3.832, 0.903], [-2.555, 6.387, 0.903], [0.0, 1.278, 0.903], [0.0, 3.832, 0.903], [0.0, 6.387, 0.903], [0.0, 8.942, 0.903], [2.555, 3.832, 0.903], [2.555, 6.387, 0.903], [3.832, 6.387, 1.807], [-1.278, 3.832, 1.807], [-3.832, 3.832, 1.807], [1.278, 1.278, 1.807], [1.278, 3.832, 1.807], [1.278, 6.387, 1.807], [-1.278, 6.387, 1.807], [3.832, 3.832, 1.807], [-1.278, 2.555, 2.71], [-1.278, 5.11, 2.71], [-3.832, 5.11, 2.71], [1.278, 2.555, 2.71], [1.278, 5.11, 2.71], [1.278, 7.665, 2.71], [-1.278, 7.665, 2.71], [3.832, 5.11, 2.71], [5.12, 5.094, 3.614], [-0.002, 2.564, 3.617], [2.565, 7.664, 3.621], [-2.553, 5.1, 3.618], [2.545, 2.57, 3.615], [2.554, 5.107, 3.613], [-0.01, 5.116, 3.621], [0.001, 7.67, 3.613], [2.569, 6.381, 4.499], [-2.57, 6.39, 4.504], [0.01, 1.274, 4.503], [-0.016, 6.398, 4.501], [0.015, 8.934, 4.521], [2.538, 3.842, 4.518], [-0.017, 3.836, 4.538], [-2.535, 3.83, 4.542], [3.858, 6.341, 5.392], [-1.306, 6.436, 5.391], [1.277, 6.388, 5.384], [-3.836, 6.384, 5.398], [-1.28, 8.944, 5.417], [-3.792, 3.798, 5.453], [1.237, 3.862, 5.454], [-1.274, 3.833, 5.48], [3.858, 5.096, 6.288], [-1.306, 7.682, 6.287], [1.228, 5.158, 6.295], [1.329, 7.614, 6.299], [1.248, 2.577, 6.351], [-3.809, 5.081, 6.352], [-1.26, 2.506, 6.378], [-1.299, 5.16, 6.377], [0.002, 2.238, 7.095], [-2.562, 5.428, 7.093], [2.541, 5.271, 7.128], [0.013, 7.499, 7.125], [2.576, 7.167, 7.241], [-0.02, 5.601, 7.238], [-0.033, 10.114, 7.308], [2.583, 2.66, 7.305], [0.049, 8.761, 8.036], [2.511, 4.01, 8.04], [-2.544, 6.419, 8.151], [-0.018, 1.246, 8.152], [-2.412, 2.461, 9.198], [-0.142, 5.205, 9.196], [-3.836, 6.386, 9.281], [0.706, 8.402, 9.467], [1.851, 4.374, 9.469], [-1.28, 3.834, 11.08], [-0.199, 6.881, 11.178], [2.747, 5.898, 11.183], [-4.292, 4.868, 11.23], [1.728, 2.794, 11.23], [-1.282, 8.94, 11.987], [-0.318, 1.807, 11.98], [-2.243, 5.859, 11.983], [1.809, 7.928, 12.073], [0.738, 4.854, 12.066], [1.278, 6.386, 13.89], [-2.793, 4.346, 13.888], [4.325, 5.372, 13.846], [-1.788, 7.405, 13.852], [0.237, 3.319, 13.874], [-0.763, 5.367, 14.821], [0.25, 8.434, 14.804], [2.292, 4.343, 14.796], [-3.841, 6.385, 14.78], [-1.788, 2.304, 14.813], [2.79, 5.881, 16.67], [-1.285, 3.834, 16.696], [-4.347, 4.878, 16.663], [-0.24, 6.892, 16.696], [1.785, 2.802, 16.664]]}}, {"contact_face": "(10-10)", "contact_strains_percent": [1.6, -0.1], "area_angstrom2": 52.2, "formula": "B72Mo25N73P25", "electron_barrier_eV": 2.86, "hole_barrier_eV": 2.92, "interface_energy_J_per_m2": 4.89, "rough_electron_barriers_at_the_semiconductors_upper_and_lower_faces_from_the_field_in_its_middle_eV": [2.26, 3.45], "k_mesh": [4, 4, 1], "largest_force_eV_per_angstrom": 0.173, "relaxation_settled": true, "thickest_mixed_layer_angstrom": 0.0, "contact_atoms": 50, "contact_atoms_over_3.6_angstrom_from_the_semiconductors": 30, "structure_from_the_learned_potential": {"lattice_angstrom": [[5.11, 5.11, 0.0], [-5.11, 5.11, 0.0], [2.52, -2.138, 31.027]], "species": ["P", "P", "P", "P", "P", "Mo", "Mo", "Mo", "Mo", "Mo", "P", "P", "P", "P", "P", "N", "N", "N", "N", "N", "B", "B", "B", "B", "B", "B", "B", "B", "N", "N", "N", "N", "N", "N", "N", "N", "B", "B", "B", "B", "B", "B", "B", "B", "N", "N", "N", "N", "N", "N", "N", "N", "B", "B", "B", "B", "B", "B", "B", "B", "N", "N", "N", "N", "N", "N", "N", "N", "B", "B", "B", "B", "B", "B", "B", "B", "N", "N", "N", "N", "N", "N", "N", "N", "B", "B", "B", "B", "B", "B", "B", "B", "N", "N", "N", "N", "N", "N", "N", "N", "B", "B", "B", "B", "B", "B", "B", "B", "N", "N", "N", "N", "N", "N", "N", "N", "B", "B", "B", "B", "B", "B", "B", "B", "N", "N", "N", "N", "N", "N", "N", "N", "B", "B", "B", "B", "B", "B", "B", "B", "N", "N", "N", "N", "N", "N", "N", "N", "B", "B", "B", "B", "B", "B", "B", "B", "N", "N", "N", "N", "Mo", "Mo", "Mo", "Mo", "Mo", "P", "P", "P", "P", "P", "Mo", "Mo", "Mo", "Mo", "Mo", "P", "P", "P", "P", "P", "Mo", "Mo", "Mo", "Mo", "Mo", "P", "P", "P", "P", "P", "Mo", "Mo", "Mo", "Mo", "Mo"], "cartesian_positions_angstrom": [[-1.239, 4.708, -12.291], [1.808, 3.682, -12.278], [-4.318, 5.683, -12.262], [2.815, 6.706, -12.199], [-0.198, 7.757, -12.138], [0.33, 4.276, -10.548], [-2.801, 5.228, -10.523], [-0.763, 1.015, -10.503], [-1.771, 8.345, -10.444], [1.261, 7.165, -10.265], [1.274, 2.202, -9.684], [-1.612, 3.095, -9.674], [-0.944, 6.327, -9.287], [2.361, 5.168, -9.269], [-3.962, 4.623, -8.445], [-1.297, 7.692, -8.192], [1.242, 7.956, -8.113], [-1.334, 2.556, -8.104], [-1.086, 5.146, -8.056], [1.244, 2.508, -8.056], [2.549, 2.562, -7.284], [-0.039, 2.545, -7.287], [-0.029, 7.734, -7.267], [2.544, 7.692, -7.239], [-2.438, 5.099, -7.202], [2.964, 5.119, -7.22], [4.767, 5.091, -7.136], [-0.186, 5.125, -6.98], [2.559, 6.408, -6.347], [2.571, 3.838, -6.35], [-2.545, 6.391, -6.329], [0.053, 6.412, -6.319], [-0.032, 1.293, -6.314], [0.022, 3.838, -6.302], [-2.521, 3.845, -6.283], [-0.049, 8.922, -6.263], [-3.844, 6.383, -5.438], [1.314, 6.392, -5.416], [1.305, 3.836, -5.43], [-1.28, 1.298, -5.408], [1.271, 8.95, -5.409], [-1.294, 6.403, -5.39], [3.811, 3.813, -5.388], [-1.279, 3.826, -5.369], [1.283, 2.558, -4.526], [1.288, 5.109, -4.52], [-3.839, 5.115, -4.515], [1.294, 7.668, -4.512], [3.827, 5.114, -4.508], [-1.271, 5.119, -4.502], [-1.275, 2.559, -4.498], [-1.285, 7.655, -4.494], [5.112, 5.111, -3.61], [0.009, 2.554, -3.611], [-2.552, 2.56, -3.602], [-2.561, 5.11, -3.609], [2.545, 2.551, -3.606], [2.56, 5.111, -3.608], [0.011, 5.111, -3.607], [0.012, 7.663, -3.61], [0.0, 1.278, -2.71], [0.0, 3.832, -2.71], [-2.555, 3.832, -2.71], [-2.555, 6.387, -2.71], [2.555, 3.832, -2.71], [2.555, 6.387, -2.71], [0.0, 6.387, -2.71], [0.0, 8.942, -2.71], [-3.832, 3.832, -1.807], [1.278, 1.278, -1.807], [3.832, 6.387, -1.807], [-1.278, 3.832, -1.807], [-1.278, 6.387, -1.807], [3.832, 3.832, -1.807], [1.278, 3.832, -1.807], [1.278, 6.387, -1.807], [-3.832, 5.11, -0.903], [1.278, 2.555, -0.903], [-1.278, 2.555, -0.903], [-1.278, 5.11, -0.903], [-1.278, 7.665, -0.903], [3.832, 5.11, -0.903], [1.278, 5.11, -0.903], [1.278, 7.665, -0.903], [-2.555, 2.555, 0.0], [-2.555, 5.11, 0.0], [5.11, 5.11, 0.0], [0.0, 2.555, 0.0], [0.0, 5.11, 0.0], [0.0, 7.665, 0.0], [2.555, 2.555, 0.0], [2.555, 5.11, 0.0], [-2.555, 3.832, 0.903], [-2.555, 6.387, 0.903], [0.0, 1.278, 0.903], [0.0, 3.832, 0.903], [0.0, 6.387, 0.903], [0.0, 8.942, 0.903], [2.555, 3.832, 0.903], [2.555, 6.387, 0.903], [3.832, 6.387, 1.807], [-1.278, 3.832, 1.807], [-3.832, 3.832, 1.807], [1.278, 1.278, 1.807], [1.278, 3.832, 1.807], [1.278, 6.387, 1.807], [-1.278, 6.387, 1.807], [3.832, 3.832, 1.807], [-1.278, 2.555, 2.71], [-1.278, 5.11, 2.71], [-3.832, 5.11, 2.71], [1.278, 2.555, 2.71], [1.278, 5.11, 2.71], [1.278, 7.665, 2.71], [-1.278, 7.665, 2.71], [3.832, 5.11, 2.71], [5.113, 5.1, 3.601], [0.002, 2.551, 3.6], [2.557, 7.657, 3.602], [-2.554, 5.108, 3.602], [2.554, 2.551, 3.599], [2.551, 5.112, 3.603], [0.002, 5.106, 3.599], [0.0, 7.657, 3.598], [2.539, 3.831, 4.501], [0.015, 1.268, 4.509], [2.561, 6.387, 4.52], [-2.555, 3.827, 4.518], [-2.549, 6.385, 4.51], [-0.001, 3.83, 4.514], [0.005, 8.928, 4.517], [0.006, 6.381, 4.517], [-1.252, 1.289, 5.378], [3.806, 3.806, 5.365], [1.273, 3.838, 5.405], [-1.275, 3.831, 5.404], [-1.274, 6.379, 5.4], [1.273, 6.406, 5.414], [-3.817, 6.369, 5.403], [1.291, 8.906, 5.419], [3.831, 5.099, 6.287], [-1.248, 2.525, 6.304], [-1.31, 7.686, 6.299], [-1.281, 5.105, 6.319], [-3.816, 5.138, 6.356], [1.278, 7.653, 6.35], [1.26, 5.068, 6.357], [1.276, 2.548, 6.36], [0.007, 10.03, 7.073], [2.548, 5.282, 7.087], [-0.01, 2.716, 7.178], [-2.547, 7.5, 7.18], [-0.049, 7.704, 7.262], [-2.509, 2.498, 7.265], [-2.501, 5.034, 7.277], [-0.057, 5.178, 7.272], [-0.242, 6.468, 8.068], [-2.325, 3.738, 8.07], [0.022, 9.062, 8.094], [2.523, 6.258, 8.1], [-2.233, 7.005, 9.298], [-0.335, 3.192, 9.301], [3.819, 5.094, 9.489], [0.936, 6.128, 9.679], [-3.506, 4.068, 9.681], [0.729, 1.123, 10.301], [1.808, 3.962, 10.304], [-1.287, 5.099, 10.454], [2.876, 7.225, 10.527], [-0.336, 8.076, 10.528], [-2.856, 5.605, 12.266], [0.284, 4.591, 12.267], [3.285, 3.55, 12.302], [-0.746, 1.535, 12.304], [1.27, 7.651, 12.317], [0.239, 9.692, 13.206], [1.268, 2.543, 13.212], [2.299, 5.612, 13.207], [-1.773, 3.584, 13.22], [-0.8, 6.609, 13.218], [0.759, 6.12, 15.062], [-3.327, 4.076, 15.062], [-2.313, 7.144, 15.07], [3.826, 5.097, 15.06], [-0.258, 3.052, 15.078], [-0.26, 8.166, 15.992], [0.76, 1.0, 15.995], [1.776, 4.091, 15.994], [2.804, 7.136, 16.006], [-1.287, 5.1, 15.996], [0.262, 4.62, 17.855], [1.27, 7.648, 17.867], [-2.826, 5.601, 17.85], [3.314, 3.589, 17.845], [-0.772, 1.498, 17.873]]}, "structure_relaxed_in_r2scan": {"lattice_angstrom": [[5.11, 5.11, 0.0], [-5.11, 5.11, 0.0], [2.545, -2.114, 31.011]], "species": ["P", "P", "P", "P", "P", "Mo", "Mo", "Mo", "Mo", "Mo", "P", "P", "P", "P", "P", "N", "N", "N", "N", "N", "B", "B", "B", "B", "B", "B", "B", "B", "N", "N", "N", "N", "N", "N", "N", "N", "B", "B", "B", "B", "B", "B", "B", "B", "N", "N", "N", "N", "N", "N", "N", "N", "B", "B", "B", "B", "B", "B", "B", "B", "N", "N", "N", "N", "N", "N", "N", "N", "B", "B", "B", "B", "B", "B", "B", "B", "N", "N", "N", "N", "N", "N", "N", "N", "B", "B", "B", "B", "B", "B", "B", "B", "N", "N", "N", "N", "N", "N", "N", "N", "B", "B", "B", "B", "B", "B", "B", "B", "N", "N", "N", "N", "N", "N", "N", "N", "B", "B", "B", "B", "B", "B", "B", "B", "N", "N", "N", "N", "N", "N", "N", "N", "B", "B", "B", "B", "B", "B", "B", "B", "N", "N", "N", "N", "N", "N", "N", "N", "B", "B", "B", "B", "B", "B", "B", "B", "N", "N", "N", "N", "Mo", "Mo", "Mo", "Mo", "Mo", "P", "P", "P", "P", "P", "Mo", "Mo", "Mo", "Mo", "Mo", "P", "P", "P", "P", "P", "Mo", "Mo", "Mo", "Mo", "Mo", "P", "P", "P", "P", "P", "Mo", "Mo", "Mo", "Mo", "Mo"], "cartesian_positions_angstrom": [[-1.233, 4.684, -12.298], [1.768, 3.663, -12.255], [-4.351, 5.658, -12.257], [2.816, 6.682, -12.187], [-0.225, 7.738, -12.124], [0.306, 4.297, -10.48], [-2.818, 5.198, -10.541], [-0.788, 0.98, -10.427], [-1.803, 8.309, -10.423], [1.247, 7.153, -10.251], [1.26, 2.157, -9.695], [-1.642, 3.094, -9.681], [-0.954, 6.308, -9.277], [2.391, 5.15, -9.226], [-3.945, 4.628, -8.47], [-1.297, 7.683, -8.191], [1.234, 7.945, -8.128], [-1.331, 2.533, -8.127], [-1.104, 5.123, -8.046], [1.239, 2.507, -8.076], [2.545, 2.544, -7.294], [-0.038, 2.548, -7.295], [-0.036, 7.738, -7.284], [2.538, 7.676, -7.254], [-2.464, 5.074, -7.213], [2.95, 5.101, -7.219], [4.767, 5.1, -7.154], [-0.177, 5.124, -6.998], [2.554, 6.391, -6.354], [2.57, 3.821, -6.355], [-2.55, 6.374, -6.34], [0.042, 6.413, -6.327], [-0.034, 1.29, -6.327], [0.015, 3.837, -6.308], [-2.526, 3.826, -6.293], [-0.041, 8.934, -6.284], [-3.846, 6.38, -5.455], [1.303, 6.386, -5.434], [1.303, 3.838, -5.441], [-1.286, 1.299, -5.419], [1.268, 8.946, -5.423], [-1.302, 6.398, -5.406], [3.817, 3.812, -5.405], [-1.286, 3.821, -5.384], [1.283, 2.553, -4.53], [1.282, 5.111, -4.519], [-3.838, 5.111, -4.523], [1.287, 7.664, -4.516], [3.819, 5.111, -4.51], [-1.28, 5.114, -4.508], [-1.275, 2.557, -4.498], [-1.284, 7.656, -4.505], [5.105, 5.112, -3.62], [0.007, 2.554, -3.616], [-2.556, 2.556, -3.608], [-2.565, 5.113, -3.613], [2.549, 2.55, -3.614], [2.554, 5.112, -3.615], [0.002, 5.112, -3.616], [0.004, 7.661, -3.616], [0.0, 1.278, -2.71], [0.0, 3.832, -2.71], [-2.555, 3.832, -2.71], [-2.555, 6.387, -2.71], [2.555, 3.832, -2.71], [2.555, 6.387, -2.71], [0.0, 6.387, -2.71], [0.0, 8.942, -2.71], [-3.832, 3.832, -1.807], [1.278, 1.278, -1.807], [3.832, 6.387, -1.807], [-1.278, 3.832, -1.807], [-1.278, 6.387, -1.807], [3.832, 3.832, -1.807], [1.278, 3.832, -1.807], [1.278, 6.387, -1.807], [-3.832, 5.11, -0.903], [1.278, 2.555, -0.903], [-1.278, 2.555, -0.903], [-1.278, 5.11, -0.903], [-1.278, 7.665, -0.903], [3.832, 5.11, -0.903], [1.278, 5.11, -0.903], [1.278, 7.665, -0.903], [-2.555, 2.555, 0.0], [-2.555, 5.11, 0.0], [5.11, 5.11, 0.0], [0.0, 2.555, 0.0], [0.0, 5.11, 0.0], [0.0, 7.665, 0.0], [2.555, 2.555, 0.0], [2.555, 5.11, 0.0], [-2.555, 3.832, 0.903], [-2.555, 6.387, 0.903], [0.0, 1.278, 0.903], [0.0, 3.832, 0.903], [0.0, 6.387, 0.903], [0.0, 8.942, 0.903], [2.555, 3.832, 0.903], [2.555, 6.387, 0.903], [3.832, 6.387, 1.807], [-1.278, 3.832, 1.807], [-3.832, 3.832, 1.807], [1.278, 1.278, 1.807], [1.278, 3.832, 1.807], [1.278, 6.387, 1.807], [-1.278, 6.387, 1.807], [3.832, 3.832, 1.807], [-1.278, 2.555, 2.71], [-1.278, 5.11, 2.71], [-3.832, 5.11, 2.71], [1.278, 2.555, 2.71], [1.278, 5.11, 2.71], [1.278, 7.665, 2.71], [-1.278, 7.665, 2.71], [3.832, 5.11, 2.71], [5.116, 5.107, 3.606], [0.003, 2.554, 3.605], [2.553, 7.666, 3.607], [-2.556, 5.109, 3.612], [2.552, 2.556, 3.607], [2.549, 5.112, 3.607], [0.0, 5.108, 3.611], [0.002, 7.665, 3.608], [2.539, 3.837, 4.509], [0.016, 1.273, 4.508], [2.555, 6.392, 4.513], [-2.558, 3.83, 4.52], [-2.552, 6.391, 4.514], [-0.003, 3.827, 4.515], [0.001, 8.939, 4.516], [0.001, 6.388, 4.519], [-1.256, 1.291, 5.382], [3.81, 3.82, 5.385], [1.263, 3.832, 5.417], [-1.28, 3.824, 5.416], [-1.277, 6.393, 5.417], [1.268, 6.412, 5.424], [-3.819, 6.385, 5.416], [1.288, 8.918, 5.429], [3.832, 5.112, 6.285], [-1.249, 2.521, 6.301], [-1.306, 7.698, 6.301], [-1.276, 5.108, 6.321], [-3.809, 5.138, 6.344], [1.276, 7.663, 6.347], [1.252, 5.082, 6.341], [1.276, 2.553, 6.352], [0.016, 10.071, 7.087], [2.536, 5.256, 7.088], [-0.005, 2.653, 7.192], [-2.551, 7.564, 7.191], [-0.044, 7.73, 7.276], [-2.511, 2.486, 7.275], [-2.495, 5.015, 7.266], [-0.059, 5.202, 7.266], [-0.242, 6.48, 8.056], [-2.312, 3.734, 8.057], [0.042, 9.093, 8.093], [2.512, 6.236, 8.092], [-2.203, 7.05, 9.276], [-0.359, 3.159, 9.279], [3.83, 5.104, 9.519], [0.914, 6.135, 9.662], [-3.469, 4.078, 9.664], [0.762, 1.136, 10.311], [1.786, 3.964, 10.309], [-1.285, 5.105, 10.456], [2.873, 7.212, 10.514], [-0.319, 8.103, 10.512], [-2.834, 5.621, 12.268], [0.273, 4.588, 12.259], [3.298, 3.555, 12.296], [-0.745, 1.545, 12.302], [1.277, 7.661, 12.308], [0.246, 9.703, 13.2], [1.275, 2.553, 13.221], [2.3, 5.616, 13.2], [-1.766, 3.584, 13.219], [-0.789, 6.629, 13.216], [0.762, 6.12, 15.053], [-3.32, 4.088, 15.058], [-2.306, 7.146, 15.085], [3.828, 5.102, 15.049], [-0.257, 3.058, 15.094], [-0.246, 8.17, 15.989], [0.762, 1.003, 15.994], [1.78, 4.097, 16.002], [2.798, 7.141, 15.995], [-1.282, 5.106, 16.004], [0.264, 4.62, 17.855], [1.27, 7.655, 17.867], [-2.822, 5.6, 17.851], [3.329, 3.6, 17.839], [-0.775, 1.5, 17.849]]}}], "notes_on_the_results": {"notes": ["the search could add or remove atoms at the chemical potentials given, as if from a reservoir, and the interface energy includes what that gained; had the two crystals been their only source, with pure elements left over, the same cells would give 5.46 J/m², or less if those elements reacted in turn"]}, "run_times": ["structure search with the learned potential PET-MAD, 2 runs (189 to 195 atoms): 963 to 1,420 s each on 16 vCPUs (AMD EPYC, Intel Xeon).", "r²SCAN relaxation in our DFT code, 2 runs (189 to 195 atoms): 229 to 319 s each on 16 vCPUs (AMD EPYC).", "r²SCAN single point in our DFT code (189 atoms): 1,149 s on 16 vCPUs (Intel Xeon).", "r²SCAN single point in our DFT code (195 atoms): 129 s on 16 vCPUs (AMD EPYC)."]}